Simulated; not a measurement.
{"material": "amorphous Zn₇₉Mg₂₁ oxide", "family": "amorphous oxide semiconductors", "design": {"base": "Zn", "second": "Mg", "second_percent": 21, "third": null, "third_percent": 0, "fourth": null, "fourth_percent": 0}, "nominal_atomic_percent": {"Mg": 10.5, "O": 50.0, "Zn": 39.5}, "method": "The learned potential PET-MAD-S 1.6 cooled 6 melts of about 100 atoms (starting temperature 2500 to 2800 K) at 54 to 61 K/ps, with its pressure corrected to DFT's, to 45% of their starting temperature, and then to 300 K in a few ps. r²SCAN+rVV10 then relaxed each glass's atoms and volume at 0 K. Springs kept the hot anions from pairing. So fast a quench leaves more disorder than a real glass has, and the composition may really crystallise or unmix. VASP then calculated the cells in r²SCAN+rVV10 at one k-point, without spin. A cell counts as relaxed if no force is over 0.15 eV/Å. A learned potential proposes how the ions follow a strain or a field, and directions in which it slides are pinned. That can leave one cell's modulus a fifth too high. The moduli are Voigt's averages, an upper bound. Neighbours are counted within 1.32 times the cation's usual distance to its three nearest anions, and their means are over the cations. The mean bond length averages each kind of bond's median. The formation energy is from the elements' crystals and molecules, whose runs had their own cutoff and k-meshes, with no correction. The electrons' responses are plain r²SCAN's. ε∞ is from our DFT code, by perturbation theory on a 3×3×3 mesh, with the cells as VASP had relaxed them. The ions' part of κ is VASP's, with Born charges from a finite field at one k-point. The spectrum is VASP's, of independent electrons on a 3×3×3 mesh, with the empty bands raised by HSE06's shift. Tauc's line is fitted where α is 30,000 to 200,000 per cm, and no gap is given where it ends well below the cells' lowest transitions. The index is at 633 nm, from our DFT code's ε∞, with that spectrum's dispersion.", "check_against_measurements": {"summary": "Against measurements on dense films and bulk glasses of oxides and oxynitrides, this method's mean error, and its root-mean-square error in a change, were: density 1% low and 5% (45 cases); Young's modulus 18% low and 21% (29 cases); index 1% high and 3% (34 cases); dielectric constant κ 3% low and 37% (76 cases); Tauc gap 13% low and 23% (31 cases, and 1 with no value). Over amorphous materials of all sorts, they were 1% high and 2% for 50 bond lengths, and 1% high and 13% for 53 coordination numbers. No formation energy or thermal conductivity was compared. Those cases had ε∞ from VASP's finite field at one k-point, so the index and κ with our DFT code's ε∞ haven't been compared with measurements.", "properties": {"density": {"bar": "met", "least_change_taken_as_resolved": "12%"}, "Young's modulus": {"bar": "missed, with an error in a change of 21% (23% among films), against a bar of 11% and 64% for predicting no change", "least_change_taken_as_resolved": "26%"}, "refractive index": {"bar": "missed, with an error in a change of 4.1% among films, against a bar of 3.5% and 19% for predicting no change", "least_change_taken_as_resolved": "7%"}, "dielectric constant κ": {"bar": "missed, with an error in a change of 37% (45% among films), against a bar of 15% and 90% for predicting no change", "least_change_taken_as_resolved": "57%"}, "mean bond length": {"bar": "missed, with an error in a change of 2.7% among films, against a bar of 2% and 22% for predicting no change", "least_change_taken_as_resolved": "4%"}, "mean coordination number": {"bar": "missed, with an error in a change of 13% (15% among films), against a bar of 10% and 69% for predicting no change", "least_change_taken_as_resolved": "17%"}}}, "density_g_per_cm3": {"mean": 4.973, "standard_error": 0.019, "cells": 6}, "youngs_modulus_gpa": {"mean": 91.701, "standard_error": 2.559, "cells": 6}, "refractive_index": {"mean": 2.044, "standard_error": 0.004, "cells": 4}, "static_dielectric_constant": {"mean": 11.339, "standard_error": 0.194, "cells": 4}, "mean_coordination": {"mean": 4.103, "standard_error": 0.032, "cells": 6}, "mean_bond_length_angstrom": {"mean": 1.981, "standard_error": 0.002, "cells": 6}, "formation_energy_ev_per_atom": {"mean": -1.786, "standard_error": 0.007, "cells": 6}, "reuss_lower_bound_on_youngs_modulus_gpa": 86.768, "neighbours": {"Mg": {"O": {"number": 4.524, "median_distance_angstrom": 1.998}}, "O": {"Mg": {"number": 0.95, "median_distance_angstrom": 1.998}, "Zn": {"number": 3.153, "median_distance_angstrom": 1.976}}, "Zn": {"O": {"number": 3.992, "median_distance_angstrom": 1.976}}}, "notes_on_the_results": {"remarks": ["HSE06's highest filled and lowest empty levels at Γ, which may be a defect's, lie 2.68, 2.52, 2.65, 2.74 eV apart in the cells. It puts the six levels on each side of the gap 1.27 eV further apart, on average, than r²SCAN does.", "No Tauc gap is given, since the fitted line ends below the cells' lowest transitions.", "The cells' own indices are 2.048, 2.053, 2.039, 2.038, and those cells' mean density is 4.987 g/cm³."]}, "run_times": ["r²SCAN response to a field in our DFT code, 4 runs (98 to 102 atoms): 25 to 31 s each on one H100."]}